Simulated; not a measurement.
{"material": "Cu₃Au(111) on C(111) (diamond structure)", "family": "metal films on covalent crystals", "design": {"metal": "Cu3Au(111)", "substrate": "diamond(111)"}, "interface": "Cu₃Au(111) on C(111) (diamond structure)", "metal_structure": "L1₂", "model": "A clean film on a clean face, at 0 K. It is strained to a common cell with at least six of its atoms to a layer, and never to a smaller one or a multiple of that, even where the two lattices match, so it usually meets the face at many different sites. The work of adhesion is the work to part them, or twice the metal's surface energy if that is less. The contact angle follows from it by the Young–Dupré equation.", "method": "r²SCAN+rVV10 with PAW at 450 eV, in the DFT code. The learned potential PET-MAD searched for the face's reconstruction and the film's placing, and DFT relaxed the lowest that it found, with the ceramic's lower half held and the film's outer layers rigid. There is no dipole correction. The ceramic's surface energy is for a slab 32 Å thick, with four times the layers of the one under the film and all its atoms free, by r²SCAN+rVV10, with its own PAW datasets and a smooth cutoff centred on 450 eV, with a dipole correction and 0.05 eV of smearing. A slab half as thick gives the same within 1%. Each material's crystal, the ceramic's surface energy, the metal's and an insulator's band edges were calculated once beforehand, and aren't among this design's timed runs. The crystals and edges are from the DFT code, and a surface energy whose method isn't given above is from the DFT code.", "check_against_measurements": {"summary": "This method failed its check. The work of adhesion was compared with published wetting, mostly read at second hand. Nearly all is of liquid drops, whose works were divided by 0.78, the median ratio of the liquids' measured tensions to the calculated surface energies. On 27 pairs, changes were 0.65 J/m² off, where 0.45 was allowed and predicting none gives 0.61, and the values were 0.7 J/m² too high on average, perhaps because the measured faces were oxidised. Changes of metal on one crystal were 0.44 off, against 0.70, and changes of crystal 0.92, against 0.36. The angle was not scored, and the height and the barrier are unchecked. Only six of the listed crystals were compared, and no film of Sb, Bi or a compound.", "properties": {}}, "warnings": ["The film is perfectly ordered, and none of its elements is let gather at a face. Its contact angle is only formal."], "caution": "Some of these results are doubtful; see the notes after them.", "work_of_adhesion_J_per_m2": 1.23, "work_to_part_J_per_m2": 1.23, "work_to_part_before_sides_relax_J_per_m2": 1.61, "work_to_part_by_PET_MAD_J_per_m2": 0.73, "given_back_as_sides_relax_J_per_m2": {"film": 0.24, "ceramic": 0.13}, "contact_angle_degrees": 104, "metal_surface_energy_J_per_m2": 1.63, "ceramic_surface_energy_mean_of_both_faces_J_per_m2": 4.15, "first_layer_above_highest_ceramic_atom_angstrom": 2.22, "first_layer_to_nearest_ceramic_atom": {"Au–C": {"least_angstrom": 3.05, "mean_angstrom": 3.06, "film_atoms": 5, "film_atoms_near_the_least": 5, "near_means_within_angstrom": 0.35}, "Cu–C": {"least_angstrom": 2.05, "mean_angstrom": 2.43, "film_atoms": 15, "film_atoms_near_the_least": 10, "near_means_within_angstrom": 0.35}}, "in_the_top_angstrom_of_a_cell_of_the_bare_face": "4 C", "area_angstrom2": 120.6, "film_principal_strains": [0.0611, -0.0495], "angle_as_laid_between_film_shortest_in_plane_bond_and_face_shortest_repeat_degrees": 0.0, "k_mesh": [5, 1, 1], "electron_barrier_with_HSE06_edges_eV": 3.73, "ceramic_HSE06_gap_on_its_mesh_eV": 5.34, "barrier_range_over_the_middle_atoms_eV": 0.31, "barrier_definition": "The bulk's HSE06 conduction edge, lined up on the electrostatic potential at the slab's middle atoms, less the slab's r²SCAN+rVV10 Fermi level. The range is the span of those atoms' line-ups. That span is between single sites of a thin, relaxed slab, and isn't the mean's error. In 173 test designs the innermost atoms alone moved the mean by at most about 0.25 eV.", "bulk_HSE06_and_r2SCAN_edges_seconds_on_16_CPUs": 7, "crystals": ["Cu₃Au is indexed in Pm-3m, with a = 3.716 Å, as DFT relaxed it. It started from the Crystallography Open Database's entry 9013496, which PET-MAD relaxed first."], "structure_relaxed_by_PET_MAD": {"cell_angstrom": [[5.032, 0.0, 0.0], [-1.258, 23.967, 0.0], [0.0, 0.0, 26.867]], "elements": ["C", "C", "C", "C", "C", "C", "C", "C", "C", "C", "C", "C", "C", "C", "C", "C", "C", "C", "C", "C", "C", "C", "C", "C", "C", "C", "C", "C", "C", "C", "C", "C", "C", "C", "C", "C", "C", "C", "C", "C", "C", "C", "C", "C", "C", "C", "C", "C", "C", "C", "C", "C", "C", "C", "C", "C", "C", "C", "C", "C", "C", "C", "C", "C", "C", "C", "C", "C", "C", "C", "C", "C", "C", "C", "C", "C", "C", "C", "C", "C", "C", "C", "C", "C", "C", "C", "C", "C", "C", "C", "C", "C", "C", "C", "C", "C", "C", "C", "C", "C", "C", "C", "C", "C", "C", "C", "C", "C", "C", "C", "C", "C", "C", "C", "C", "C", "C", "C", "C", "C", "C", "C", "C", "C", "C", "C", "C", "C", "C", "C", "C", "C", "C", "C", "C", "C", "C", "C", "C", "C", "C", "C", "C", "C", "C", "C", "C", "C", "C", "C", "C", "C", "C", "C", "C", "C", "C", "C", "C", "C", "C", "C", "C", "C", "C", "C", "C", "C", "C", "C", "C", "C", "C", "C", "C", "C", "Cu", "Cu", "Cu", "Cu", "Cu", "Cu", "Cu", "Cu", "Cu", "Cu", "Cu", "Cu", "Cu", "Cu", "Cu", "Au", "Au", "Au", "Au", "Au", "Cu", "Cu", "Cu", "Cu", "Cu", "Cu", "Cu", "Cu", "Cu", "Cu", "Cu", "Cu", "Cu", "Cu", "Cu", "Au", "Au", "Au", "Au", "Au", "Cu", "Cu", "Cu", "Cu", "Cu", "Cu", "Cu", "Cu", "Cu", "Cu", "Cu", "Cu", "Cu", "Cu", "Cu", "Au", "Au", "Au", "Au", "Au", "Cu", "Cu", "Cu", "Cu", "Cu", "Cu", "Cu", "Cu", "Cu", "Cu", "Cu", "Cu", "Cu", "Cu", "Cu", "Au", "Au", "Au", "Au", "Au"], "positions_angstrom": [[3.088, 18.554, 5.502], [-0.686, 20.732, 5.502], [0.572, 22.911, 5.502], [3.088, 9.838, 5.502], [4.346, 12.017, 5.502], [0.572, 14.196, 5.502], [1.83, 16.375, 5.502], [3.088, 1.123, 5.502], [4.346, 3.302, 5.502], [0.572, 5.48, 5.502], [1.83, 7.659, 5.502], [0.668, 18.499, 6.195], [1.926, 20.677, 6.195], [3.184, 22.856, 6.195], [0.668, 9.783, 6.195], [1.926, 11.962, 6.195], [3.184, 14.141, 6.195], [-0.59, 16.32, 6.195], [0.668, 1.068, 6.195], [1.926, 3.247, 6.195], [3.184, 5.425, 6.195], [4.442, 7.604, 6.195], [1.863, 17.809, 5.5], [3.121, 19.988, 5.5], [-0.653, 22.167, 5.5], [1.863, 9.094, 5.5], [3.121, 11.272, 5.5], [-0.653, 13.451, 5.5], [0.605, 15.63, 5.5], [1.863, 0.378, 5.5], [3.121, 2.557, 5.5], [4.379, 4.736, 5.5], [0.605, 6.915, 5.5], [-0.758, 17.87, 6.2], [0.5, 20.048, 6.2], [1.758, 22.227, 6.2], [4.274, 9.154, 6.2], [0.5, 11.333, 6.2], [1.758, 13.512, 6.2], [3.016, 15.691, 6.2], [4.274, 0.439, 6.2], [0.5, 2.618, 6.2], [1.758, 4.796, 6.2], [3.016, 6.975, 6.2], [1.195, 18.193, 7.734], [2.453, 20.372, 7.734], [3.711, 22.551, 7.734], [1.195, 9.478, 7.734], [2.453, 11.657, 7.734], [3.711, 13.836, 7.734], [-0.063, 16.015, 7.734], [1.195, 0.762, 7.734], [2.453, 2.941, 7.734], [3.711, 5.12, 7.734], [-0.063, 7.299, 7.734], [3.811, 18.136, 7.754], [0.037, 20.315, 7.754], [1.295, 22.494, 7.754], [3.811, 9.421, 7.754], [0.037, 11.6, 7.754], [1.295, 13.778, 7.754], [2.553, 15.957, 7.754], [3.811, 0.705, 7.754], [0.037, 2.884, 7.754], [1.295, 5.063, 7.754], [2.553, 7.242, 7.754], [-0.0, 17.431, 8.259], [1.258, 19.61, 8.259], [2.516, 21.789, 8.259], [-0.0, 8.715, 8.259], [1.258, 10.894, 8.259], [2.516, 13.073, 8.259], [3.774, 15.252, 8.259], [0.0, 0.0, 8.259], [1.258, 2.179, 8.259], [2.516, 4.358, 8.259], [3.774, 6.537, 8.259], [2.516, 17.431, 8.259], [3.774, 19.61, 8.259], [-0.0, 21.789, 8.259], [2.516, 8.715, 8.259], [3.774, 10.894, 8.259], [-0.0, 13.073, 8.259], [1.258, 15.252, 8.259], [2.516, 0.0, 8.259], [3.774, 2.179, 8.259], [-0.0, 4.358, 8.259], [1.258, 6.537, 8.259], [-0.003, 17.433, 9.91], [1.254, 19.612, 9.908], [2.512, 21.791, 9.908], [-0.002, 8.717, 9.911], [1.256, 10.896, 9.91], [2.514, 13.074, 9.912], [3.771, 15.254, 9.912], [-0.005, 0.002, 9.91], [1.254, 2.181, 9.912], [2.513, 4.359, 9.914], [3.772, 6.538, 9.913], [2.509, 17.435, 9.744], [3.766, 19.614, 9.743], [-0.008, 21.794, 9.742], [2.509, 8.719, 9.742], [3.766, 10.899, 9.741], [-0.007, 13.078, 9.743], [1.251, 15.256, 9.744], [2.507, 0.005, 9.742], [3.766, 2.184, 9.743], [-0.007, 4.362, 9.744], [1.252, 6.541, 9.742], [2.567, 18.854, 10.314], [3.825, 21.033, 10.311], [0.05, 23.212, 10.313], [2.568, 10.137, 10.312], [3.826, 12.316, 10.314], [0.051, 14.495, 10.316], [1.31, 16.675, 10.316], [2.567, 1.423, 10.315], [3.825, 3.602, 10.317], [0.054, 5.78, 10.315], [1.311, 7.959, 10.314], [-0.049, 18.912, 10.338], [1.208, 21.092, 10.335], [2.464, 23.27, 10.338], [-0.047, 10.196, 10.335], [1.21, 12.375, 10.338], [2.468, 14.554, 10.34], [3.726, 16.734, 10.34], [-0.051, 1.482, 10.34], [1.208, 3.66, 10.342], [2.468, 5.839, 10.34], [3.726, 8.018, 10.339], [1.929, 19.235, 12.626], [3.18, 21.405, 12.606], [-0.6, 23.574, 12.624], [1.897, 10.527, 12.629], [3.158, 12.704, 12.63], [-0.601, 14.883, 12.643], [0.661, 17.061, 12.63], [1.91, 1.79, 12.631], [3.163, 3.972, 12.648], [4.418, 6.164, 12.63], [0.638, 8.347, 12.632], [-0.523, 19.187, 11.849], [0.734, 21.365, 11.848], [1.989, 23.544, 11.85], [-0.543, 10.481, 11.854], [0.716, 12.658, 11.862], [1.981, 14.833, 11.856], [3.245, 17.01, 11.858], [4.502, 1.757, 11.851], [0.724, 3.94, 11.859], [1.98, 6.122, 11.856], [3.232, 8.303, 11.861], [0.643, 18.511, 12.626], [1.908, 20.688, 12.61], [3.163, 22.866, 12.62], [0.621, 9.809, 12.593], [1.88, 11.981, 12.609], [3.14, 14.154, 12.617], [-0.623, 16.332, 12.623], [0.64, 1.081, 12.623], [1.895, 3.269, 12.633], [3.15, 5.456, 12.622], [4.402, 7.635, 12.614], [3.084, 18.558, 11.855], [-0.69, 20.735, 11.847], [0.566, 22.912, 11.854], [3.065, 9.851, 11.842], [4.324, 12.029, 11.844], [0.555, 14.206, 11.849], [1.819, 16.383, 11.85], [3.077, 1.126, 11.848], [4.331, 3.308, 11.854], [0.554, 5.491, 11.845], [1.809, 7.672, 11.846], [5.991, 22.88, 15.193], [1.935, 42.035, 15.196], [6.455, 32.472, 15.204], [3.73, 27.66, 15.187], [4.231, 37.248, 15.192], [4.963, 25.221, 14.631], [5.939, 44.293, 14.636], [5.502, 34.804, 14.658], [2.678, 29.954, 14.642], [3.202, 39.528, 14.636], [3.547, 22.818, 14.658], [4.487, 41.946, 14.651], [4.0, 32.342, 14.66], [6.31, 27.589, 14.654], [1.776, 37.172, 14.658], [2.455, 25.197, 15.067], [3.434, 44.375, 15.062], [2.992, 34.769, 15.059], [5.207, 29.978, 15.066], [5.724, 39.576, 15.064], [4.083, 24.088, 16.871], [5.065, 43.253, 16.872], [4.584, 33.66, 16.874], [6.833, 28.881, 16.883], [2.301, 38.465, 16.884], [2.854, 26.514, 17.204], [5.115, 21.714, 17.203], [3.343, 36.094, 17.2], [5.605, 31.292, 17.208], [6.106, 40.883, 17.21], [6.572, 24.17, 17.21], [2.529, 43.341, 17.206], [2.039, 33.766, 17.205], [4.291, 28.965, 17.209], [4.794, 38.552, 17.206], [5.37, 26.535, 16.958], [2.597, 21.734, 16.94], [5.86, 36.123, 16.967], [3.086, 31.328, 16.956], [3.59, 40.906, 16.952], [6.617, 25.669, 19.222], [2.592, 44.843, 19.222], [2.089, 35.256, 19.222], [4.353, 30.462, 19.222], [4.856, 40.049, 19.222], [2.718, 23.272, 19.222], [3.724, 42.446, 19.222], [3.221, 32.859, 19.222], [5.485, 28.065, 19.222], [5.988, 37.652, 19.222], [4.102, 25.669, 19.222], [5.108, 44.843, 19.222], [4.605, 35.256, 19.222], [6.869, 30.462, 19.222], [2.34, 40.049, 19.222], [5.234, 23.272, 19.222], [6.24, 42.446, 19.222], [5.737, 32.859, 19.222], [2.969, 28.065, 19.222], [3.472, 37.652, 19.222], [6.45, 22.473, 21.367], [2.424, 41.647, 21.367], [6.953, 32.06, 21.367], [4.185, 27.266, 21.367], [4.688, 36.854, 21.367], [5.318, 24.87, 21.367], [6.324, 44.044, 21.367], [5.821, 34.457, 21.367], [3.053, 29.663, 21.367], [3.556, 39.25, 21.367], [3.934, 22.473, 21.367], [4.94, 41.647, 21.367], [4.437, 32.06, 21.367], [6.701, 27.266, 21.367], [2.173, 36.854, 21.367], [2.802, 24.87, 21.367], [3.808, 44.044, 21.367], [3.305, 34.457, 21.367], [5.569, 29.663, 21.367], [6.072, 39.25, 21.367]]}, "structure_relaxed_by_DFT": {"cell_angstrom": [[5.032, 0.0, 0.0], [-1.258, 23.967, 0.0], [0.0, 0.0, 26.867]], "elements": ["C", "C", "C", "C", "C", "C", "C", "C", "C", "C", "C", "C", "C", "C", "C", "C", "C", "C", "C", "C", "C", "C", "C", "C", "C", "C", "C", "C", "C", "C", "C", "C", "C", "C", "C", "C", "C", "C", "C", "C", "C", "C", "C", "C", "C", "C", "C", "C", "C", "C", "C", "C", "C", "C", "C", "C", "C", "C", "C", "C", "C", "C", "C", "C", "C", "C", "C", "C", "C", "C", "C", "C", "C", "C", "C", "C", "C", "C", "C", "C", "C", "C", "C", "C", "C", "C", "C", "C", "C", "C", "C", "C", "C", "C", "C", "C", "C", "C", "C", "C", "C", "C", "C", "C", "C", "C", "C", "C", "C", "C", "C", "C", "C", "C", "C", "C", "C", "C", "C", "C", "C", "C", "C", "C", "C", "C", "C", "C", "C", "C", "C", "C", "C", "C", "C", "C", "C", "C", "C", "C", "C", "C", "C", "C", "C", "C", "C", "C", "C", "C", "C", "C", "C", "C", "C", "C", "C", "C", "C", "C", "C", "C", "C", "C", "C", "C", "C", "C", "C", "C", "C", "C", "C", "C", "C", "C", "Cu", "Cu", "Cu", "Cu", "Cu", "Cu", "Cu", "Cu", "Cu", "Cu", "Cu", "Cu", "Cu", "Cu", "Cu", "Au", "Au", "Au", "Au", "Au", "Cu", "Cu", "Cu", "Cu", "Cu", "Cu", "Cu", "Cu", "Cu", "Cu", "Cu", "Cu", "Cu", "Cu", "Cu", "Au", "Au", "Au", "Au", "Au", "Cu", "Cu", "Cu", "Cu", "Cu", "Cu", "Cu", "Cu", "Cu", "Cu", "Cu", "Cu", "Cu", "Cu", "Cu", "Au", "Au", "Au", "Au", "Au", "Cu", "Cu", "Cu", "Cu", "Cu", "Cu", "Cu", "Cu", "Cu", "Cu", "Cu", "Cu", "Cu", "Cu", "Cu", "Au", "Au", "Au", "Au", "Au"], "positions_angstrom": [[3.088, 18.554, 5.502], [-0.686, 20.732, 5.502], [0.572, 22.911, 5.502], [3.088, 9.838, 5.502], [4.346, 12.017, 5.502], [0.572, 14.196, 5.502], [1.83, 16.375, 5.502], [3.088, 1.123, 5.502], [4.346, 3.302, 5.502], [0.572, 5.48, 5.502], [1.83, 7.659, 5.502], [0.668, 18.499, 6.195], [1.926, 20.677, 6.195], [3.184, 22.856, 6.195], [0.668, 9.783, 6.195], [1.926, 11.962, 6.195], [3.184, 14.141, 6.195], [-0.59, 16.32, 6.195], [0.668, 1.068, 6.195], [1.926, 3.247, 6.195], [3.184, 5.425, 6.195], [4.442, 7.604, 6.195], [1.863, 17.809, 5.5], [3.121, 19.988, 5.5], [-0.653, 22.167, 5.5], [1.863, 9.094, 5.5], [3.121, 11.272, 5.5], [-0.653, 13.451, 5.5], [0.605, 15.63, 5.5], [1.863, 0.378, 5.5], [3.121, 2.557, 5.5], [4.379, 4.736, 5.5], [0.605, 6.915, 5.5], [-0.758, 17.87, 6.2], [0.5, 20.048, 6.2], [1.758, 22.227, 6.2], [4.274, 9.154, 6.2], [0.5, 11.333, 6.2], [1.758, 13.512, 6.2], [3.016, 15.691, 6.2], [4.274, 0.439, 6.2], [0.5, 2.618, 6.2], [1.758, 4.796, 6.2], [3.016, 6.975, 6.2], [1.195, 18.193, 7.734], [2.453, 20.372, 7.734], [3.711, 22.551, 7.734], [1.195, 9.478, 7.734], [2.453, 11.657, 7.734], [3.711, 13.836, 7.734], [-0.063, 16.015, 7.734], [1.195, 0.762, 7.734], [2.453, 2.941, 7.734], [3.711, 5.12, 7.734], [-0.063, 7.299, 7.734], [3.811, 18.136, 7.754], [0.037, 20.315, 7.754], [1.295, 22.494, 7.754], [3.811, 9.421, 7.754], [0.037, 11.6, 7.754], [1.295, 13.778, 7.754], [2.553, 15.957, 7.754], [3.811, 0.705, 7.754], [0.037, 2.884, 7.754], [1.295, 5.063, 7.754], [2.553, 7.242, 7.754], [0.0, 17.431, 8.259], [1.258, 19.61, 8.259], [2.516, 21.789, 8.259], [0.0, 8.715, 8.259], [1.258, 10.894, 8.259], [2.516, 13.073, 8.259], [3.774, 15.252, 8.259], [0.0, 0.0, 8.259], [1.258, 2.179, 8.259], [2.516, 4.358, 8.259], [3.774, 6.537, 8.259], [2.516, 17.431, 8.259], [3.774, 19.61, 8.259], [-0.0, 21.789, 8.259], [2.516, 8.715, 8.259], [3.774, 10.894, 8.259], [-0.0, 13.073, 8.259], [1.258, 15.252, 8.259], [2.516, 0.0, 8.259], [3.774, 2.179, 8.259], [0.0, 4.358, 8.259], [1.258, 6.537, 8.259], [-0.001, 17.433, 9.906], [1.256, 19.612, 9.905], [2.513, 21.791, 9.905], [-0.0, 8.717, 9.905], [1.258, 10.896, 9.904], [2.515, 13.075, 9.906], [3.773, 15.254, 9.907], [-0.003, 0.002, 9.907], [1.256, 2.18, 9.909], [2.514, 4.359, 9.909], [3.774, 6.538, 9.907], [2.51, 17.435, 9.739], [3.767, 19.614, 9.738], [-0.007, 21.794, 9.737], [2.511, 8.719, 9.736], [3.767, 10.899, 9.735], [-0.007, 13.078, 9.738], [1.251, 15.256, 9.739], [2.508, 0.005, 9.738], [3.767, 2.184, 9.74], [-0.006, 4.362, 9.74], [1.253, 6.541, 9.738], [2.571, 18.852, 10.316], [3.829, 21.031, 10.313], [0.054, 23.211, 10.316], [2.573, 10.136, 10.311], [3.828, 12.315, 10.313], [0.054, 14.494, 10.316], [1.313, 16.673, 10.316], [2.57, 1.423, 10.317], [3.829, 3.602, 10.319], [0.058, 5.78, 10.316], [1.316, 7.958, 10.314], [-0.049, 18.913, 10.338], [1.207, 21.092, 10.337], [2.464, 23.271, 10.339], [-0.049, 10.198, 10.336], [1.208, 12.377, 10.34], [2.467, 14.556, 10.341], [3.725, 16.734, 10.341], [-0.051, 1.482, 10.341], [1.208, 3.66, 10.344], [2.468, 5.84, 10.341], [3.726, 8.018, 10.34], [1.93, 19.238, 12.622], [3.17, 21.409, 12.6], [-0.604, 23.573, 12.625], [1.914, 10.517, 12.602], [3.172, 12.697, 12.612], [-0.591, 14.878, 12.627], [0.664, 17.064, 12.619], [1.907, 1.786, 12.627], [3.17, 3.97, 12.635], [4.432, 6.159, 12.618], [0.656, 8.343, 12.606], [-0.519, 19.184, 11.843], [0.736, 21.363, 11.843], [1.992, 23.542, 11.846], [-0.524, 10.473, 11.841], [0.732, 12.649, 11.847], [1.993, 14.826, 11.847], [3.253, 17.005, 11.849], [4.508, 1.754, 11.849], [0.736, 3.936, 11.853], [1.997, 6.117, 11.848], [3.252, 8.297, 11.846], [0.642, 18.509, 12.618], [1.905, 20.69, 12.602], [3.157, 22.867, 12.611], [0.644, 9.8, 12.598], [1.89, 11.97, 12.621], [3.15, 14.141, 12.626], [-0.621, 16.327, 12.626], [0.642, 1.083, 12.619], [1.9, 3.273, 12.638], [3.166, 5.457, 12.631], [4.418, 7.638, 12.629], [3.084, 18.558, 11.842], [-0.692, 20.736, 11.839], [0.562, 22.913, 11.842], [3.078, 9.846, 11.833], [4.335, 12.024, 11.837], [0.563, 14.202, 11.842], [1.824, 16.381, 11.844], [3.075, 1.125, 11.843], [4.335, 3.306, 11.848], [0.564, 5.488, 11.841], [1.823, 7.667, 11.84], [6.036, 22.858, 15.139], [1.968, 42.009, 15.147], [6.422, 32.478, 15.163], [3.729, 27.653, 15.144], [4.207, 37.249, 15.157], [4.977, 25.197, 14.612], [5.964, 44.279, 14.613], [5.393, 34.823, 14.606], [2.624, 29.952, 14.608], [3.162, 39.553, 14.617], [3.588, 22.829, 14.634], [4.516, 41.968, 14.627], [3.938, 32.389, 14.612], [6.292, 27.61, 14.636], [1.736, 37.226, 14.613], [2.463, 25.207, 15.035], [3.456, 44.374, 15.033], [2.888, 34.813, 15.034], [5.155, 30.008, 15.036], [5.687, 39.594, 15.037], [4.098, 24.077, 16.848], [5.089, 43.238, 16.851], [4.58, 33.65, 16.809], [6.832, 28.867, 16.843], [2.321, 38.446, 16.84], [2.858, 26.509, 17.152], [5.135, 21.715, 17.145], [3.364, 36.079, 17.162], [5.6, 31.287, 17.16], [6.129, 40.877, 17.158], [6.587, 24.16, 17.154], [2.548, 43.328, 17.15], [2.043, 33.745, 17.163], [4.295, 28.95, 17.159], [4.814, 38.536, 17.16], [5.372, 26.524, 16.917], [2.618, 21.722, 16.898], [5.876, 36.11, 16.906], [3.079, 31.311, 16.9], [3.61, 40.893, 16.915], [6.63, 25.665, 19.16], [2.604, 44.839, 19.16], [2.101, 35.252, 19.16], [4.365, 30.458, 19.16], [4.868, 40.045, 19.16], [2.73, 23.268, 19.16], [3.736, 42.442, 19.16], [3.233, 32.855, 19.16], [5.497, 28.062, 19.16], [6.0, 37.648, 19.16], [4.114, 25.665, 19.16], [5.12, 44.839, 19.16], [4.617, 35.252, 19.16], [6.881, 30.458, 19.16], [2.352, 40.045, 19.16], [5.246, 23.268, 19.161], [6.252, 42.442, 19.161], [5.749, 32.855, 19.161], [2.982, 28.062, 19.161], [3.485, 37.648, 19.161], [6.462, 22.469, 21.306], [2.436, 41.643, 21.306], [6.965, 32.056, 21.306], [4.197, 27.263, 21.306], [4.701, 36.85, 21.306], [5.33, 24.866, 21.306], [6.336, 44.04, 21.306], [5.833, 34.453, 21.306], [3.065, 29.659, 21.306], [3.568, 39.246, 21.306], [3.946, 22.469, 21.306], [4.952, 41.643, 21.306], [4.449, 32.056, 21.306], [6.713, 27.263, 21.306], [2.185, 36.85, 21.306], [2.814, 24.866, 21.306], [3.82, 44.04, 21.306], [3.317, 34.453, 21.306], [5.581, 29.659, 21.306], [6.084, 39.246, 21.306]]}, "notes_on_the_results": {"warnings": ["The film lies on a thinner slab than the surface energy is for, and wasn't tried on a thicker one."]}, "run_times": ["search of a film's placings with PET-MAD (256 atoms): 263 s on 16 vCPUs (AMD EPYC).", "r²SCAN+rVV10 relaxation of a slab, 5 runs (80 to 256 atoms): 162 to 851 s each on 16 vCPUs (AMD EPYC, Intel Xeon).", "r²SCAN+rVV10 levels of a slab (256 atoms): 165 s on 16 vCPUs (Intel Xeon)."]}